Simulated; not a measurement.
{"formula": "La4NiAu3", "space_group": "Pmm2", "property": "Bader charges", "method": {"name": "r²SCAN, with Bader's analysis of the density", "program": "our DFT code", "known_error": "In our tests on over 100 crystals, our DFT code's and VASP's mean charges of an element differed by 0.01 e in the median, and by about 0.3 e at most, in perchlorates, where our DFT code's match a calculation with all the electrons."}, "notes": ["Sites are numbered by element in the order of the structure's list, and are given only where an element's atoms differ by 0.05 e or more.", "A Bader charge is not an oxidation state: in a salt it's usually smaller, and in an alloy it also counts how the atoms share the space.", "Our own script averages the atoms' charges, and gives any maximum of the density on a bond between two like atoms of a non-metal or metalloid to those atoms.", "Electrons between the atoms, as in an electride, count as an atom's unless the density has a maximum there.", "The values leave out spin–orbit coupling."], "values": {"mean_charges_e": {"La": 1.41, "Ni": -1.19, "Au": -1.48}, "charges_of_unlike_sites_e": {"La1": 1.4, "La2": 1.5, "La3": 1.42, "La4": 1.31, "Au1": -1.56, "Au2": -1.44, "Au3": -1.46}, "mean_basin_volumes_Å3": {"La": 23.9, "Ni": 24.4, "Au": 31.0}}, "structure": {"cell": {"a": 3.982, "b": 4.746, "c": 11.272}, "sites": [["La", "1a", 0, 0, 0], ["La", "1b", 0, 0.5, 0.2868], ["La", "1c", 0.5, 0, 0.5285], ["La", "1d", 0.5, 0.5, 0.7843], ["Ni", "1a", 0, 0, 0.7338], ["Au", "1b", 0, 0.5, 0.5702], ["Au", "1c", 0.5, 0, 0.2365], ["Au", "1d", 0.5, 0.5, 0.0625]], "relaxed_in": "r²SCAN", "starting_structure": "a calculated one from the Alexandria database"}, "ground_state": {"method": "r²SCAN", "program": "our DFT code", "energy_above_hull_meV_per_atom": 20, "magnetic_order": "none"}, "run_times": {"this_property": ["Our DFT code, r²SCAN single point with Bader charges (8 atoms, 432 k-points): 93 s on 4 vCPUs (AMD EPYC)."]}}